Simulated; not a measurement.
{"formula": "SrMgRu2O8", "space_group": "P-3m1", "property": "electric field gradients and quadrupole couplings", "method": {"name": "r²SCAN", "program": "dft", "known_error": "In our tests on 74 crystals, none a known magnet or with a U, 83 quadrupole couplings lay typically 10% from the measured ones, but small ones can be far off, and in four salts with nearly degenerate d orbitals Fe's Mössbauer splittings were mostly 1.6 to 3 times too large."}, "notes": ["The gradients are for atoms at rest. Vzz is the tensor's principal value of largest size. A coupling is the size of eQVzz/h, for the isotope's tabulated quadrupole moment Q (Stone, IAEA, INDC(NDS)-0833, 2021). A site's number counts its element's sites in the structure's order.", "The gradients are those of the magnetic state, whose order, uneven filling of the orbitals or slight distortion can give a site a gradient or an asymmetry that the structure's symmetry forbids. Where it makes a site's atoms differ, the largest is given. An NQR line leaves out the hyperfine field of that order, which would split it.", "The remaining notes are on the crystal's structure and ground state.", "r²SCAN can choose the wrong magnetic order, or give one to a crystal that really has none."], "caution": "The crystal's structure or ground state is in some doubt; see the notes after the results.", "structure": {"cell": {"a": 5.657, "c": 6.851}, "sites": [["Sr", "1a", 0, 0, 0], ["Mg", "1b", 0, 0, 0.5], ["Ru", "2d", "1/3", "2/3", 0.2375], ["O", "2d", "1/3", "2/3", 0.9815], ["O", "6i", 0.1587, 0.8413, 0.3034]], "relaxed_in": "r²SCAN", "starting_structure": "a calculated one from the Alexandria database"}, "values": {"sites": {"Sr": {"Vzz_1e21_V_per_m2": -12.4, "asymmetry": 0.01, "isotope": "87Sr", "quadrupole_coupling_size_MHz": 91.4, "highest_NQR_line_MHz": 15.2}, "Mg": {"Vzz_1e21_V_per_m2": -0.46, "asymmetry": 0.01, "Vzz_axis": "along c", "isotope": "25Mg", "quadrupole_coupling_size_MHz": 2.21, "highest_NQR_line_MHz": 0.662}, "Ru": {"Vzz_1e21_V_per_m2": 4.18, "asymmetry": 0.02, "isotope": "101Ru", "quadrupole_coupling_size_MHz": 46.5, "highest_NQR_line_MHz": 13.9}, "O1": {"Vzz_1e21_V_per_m2": 10.4, "asymmetry": 0.0, "isotope": "17O", "quadrupole_coupling_size_MHz": 6.44, "highest_NQR_line_MHz": 1.93}, "O2": {"Vzz_1e21_V_per_m2": 9.1, "asymmetry": 0.16, "isotope": "17O", "quadrupole_coupling_size_MHz": 5.63, "highest_NQR_line_MHz": 1.68}}}, "ground_state": {"method": "r²SCAN", "program": "dft", "energy_above_hull_meV_per_atom": 129, "magnetic_order": "antiferromagnetic"}, "notes_on_the_results": {"notes": ["The remaining notes are on the crystal's structure and ground state.", "Without a U, the gap in r²SCAN of a compound with moments on an open d shell can be several times too narrow.", "The ground state leaves out spin–orbit coupling, which is strong on Ru, and can change or remove the moments, and with them the order and any gap."]}, "run_times": {"this_property": ["r²SCAN single point with electric field gradients (24 atoms, 144 k-points, spin-polarised): 20 s on 16 vCPUs (AMD EPYC)."]}}